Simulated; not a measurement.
{"formula": "Er5Ni2In4", "space_group": "Pbam", "property": "electric field gradients and quadrupole couplings", "method": {"name": "r²SCAN", "program": "our DFT code", "known_error": "In our tests on 74 crystals, 83 quadrupole couplings of various elements lay typically 10% from the measured ones, and within 25% four times in five, though small ones can be far off."}, "notes": ["The gradients are for atoms at rest. Vzz is the tensor's principal value of largest size. A coupling is the size of eQVzz/h, for the isotope's tabulated quadrupole moment Q (Stone, IAEA, INDC(NDS)-0833, 2021). A site's number counts its element's sites in the structure's order.", "Spin–orbit coupling is left out, which can move the gradients at and beside In. In our tests it moved some heavy elements' by next to nothing, and Bi's in Bi₂Se₃ by over half.", "The gradient at Ni is less sure than the known error says. In our repeats of gradients over 0.3 × 10²¹ V/m² that passed our other checks, our DFT code's and VASP's sizes differed by over a quarter at 17 of 48 sites of Ni and 12 of 44 of Ir, against 4% of all others.", "In our tests on five metals of lanthanides with 4f in the core, each relaxed in both codes, our DFT code's and VASP's gradients at atoms other than the lanthanide and Pt differed by up to a quarter, and small ones and their asymmetries by more.", "Any hyperfine field from the 4f moments of Er is left out.", "The remaining notes are on the crystal's structure and ground state.", "Er is calculated as trivalent, with its 4f electrons held in the core, so their moment and levels are left out. Its PAW file is pslibrary's, regenerated with an added f projector that was set by agreement with VASP."], "caution": "Some of these results are doubtful; see the notes after them.", "values": {"sites": {"Er1": {"Vzz_1e21_V_per_m2": null}, "Er2": {"Vzz_1e21_V_per_m2": null}, "Er3": {"Vzz_1e21_V_per_m2": null}, "Ni": {"Vzz_1e21_V_per_m2": 5.32, "asymmetry": 0.37, "isotope": "61Ni", "quadrupole_coupling_size_MHz": 20.9, "highest_NQR_line_MHz": 10.7}, "In1": {"Vzz_1e21_V_per_m2": -10.3, "asymmetry": 0.42, "Vzz_axis": "towards a neighbouring Ni", "isotope": "115In", "quadrupole_coupling_size_MHz": 192, "highest_NQR_line_MHz": 31.5}, "In2": {"Vzz_1e21_V_per_m2": -9.99, "asymmetry": 0.36, "Vzz_axis": "towards a neighbouring Ni", "isotope": "115In", "quadrupole_coupling_size_MHz": 187, "highest_NQR_line_MHz": 30.8}}}, "structure": {"cell": {"a": 7.857, "b": 17.705, "c": 3.553}, "sites": [["Er", "2a", 0, 0, 0], ["Er", "4g", 0.1163, 0.4123, 0], ["Er", "4g", 0.2534, 0.7218, 0], ["Ni", "4h", 0.0263, 0.3045, 0.5], ["In", "4h", 0.0724, 0.8478, 0.5], ["In", "4h", 0.2065, 0.5696, 0.5]], "relaxed_in": "r²SCAN", "starting_structure": "a calculated one from the Materials Project"}, "ground_state": {"method": "r²SCAN", "program": "our DFT code", "energy_above_hull_meV_per_atom": 0, "magnetic_order_without_4f_moments": "none"}, "notes_on_the_results": {"notes": ["In 10²¹ V/m², Vzz comes out as +4.67 (asymmetry 0.92) at Er1, +3.47 (asymmetry 0.51) at Er2 and +12.6 (asymmetry 0.39) at Er3. That isn't given as a value, since the 4f electrons are frozen as a round shell, which leaves out their own gradient.", "By Löwdin's projections, In1's p orbital along the axis of Vzz holds 0.93 electrons, and the two across it 0.76 each on average; In2's p orbital along the axis of Vzz holds 0.91 electrons, and the two across it 0.76 each on average. These counts move charge from anions to cations, so they compare only between sites with like neighbours, and to about 0.03 electron. In our tests an imbalance of under 0.2 electron followed the gradient poorly.", "At Ni, a coarser mesh of k-points may change the gradient by up to a quarter, or by 0.04 × 10²¹ V/m² where it is small.", "Where the asymmetry is near 1, Vzz's sign and axis say little."]}, "run_times": {"this_property": ["Our DFT code, r²SCAN single point with electric field gradients, 2 runs (22 atoms): 36 s (200 k-points) and 65 s (420 k-points) on 16 vCPUs.", "Our DFT code, r²SCAN single point (22 atoms, 200 k-points): 53 s on 16 vCPUs (AMD EPYC).", "Together these used 41 vCPU-minutes."]}}